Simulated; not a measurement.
{"formula": "SrZnOS", "space_group": "P6_3mc", "property": "phonon spectrum", "method": {"name": "harmonic phonons by finite displacements in r²SCAN", "program": "The DFT code for the forces and phonopy 4.13 for the interpolation, with our own scripts for the force constants and sums", "known_error": "In our tests of r²SCAN on insulators without moments, the highest optical frequency at Γ, without any longitudinal shift, was typically 1.3% from the measured one (91 crystals) and the entropy at 298 K 1.2% (62), with nine in ten within about 6 and 4%, but one soft polar mode was 30% too low."}, "notes": ["The force constants are from frozen waves at 8 distinct wavevectors, on a superlattice that is at least 15 Å across.", "The LO–TO splitting is from Born charges and ε∞ found by perturbation theory with r²SCAN.", "The sums over the modes are given whether or not the crystal survives to each temperature, and leave out anharmonicity and thermal expansion.", "An instability between the calculated wavevectors could be missed, as could a weak one to a uniform strain.", "The Debye temperature is that of a Debye spectrum with the same mean frequency, and can lie far from the usual one, which rests on the sound waves.", "The dispersion's lines are in the reciprocal axes of the conventional cell, and run from Γ up to the wave that doubles the primitive cell. A point with * is interpolated, which is least sure for the lowest branches, and can make a real mode imaginary. At ζ = 0 the longitudinal modes have their shift for that direction.", "The remaining notes are on the crystal's structure and ground state.", "The gap in r²SCAN is typically 20 to 30% too narrow, by our tests."], "structure": {"cell": {"a": 3.911, "c": 11.575}, "sites": [["Sr", "2b", "1/3", "2/3", 0], ["Zn", "2a", 0, 0, 0.2307], ["O", "2a", 0, 0, 0.0678], ["S", "2b", "1/3", "2/3", 0.3038]], "relaxed_in": "r²SCAN", "starting_structure": "a calculated one, made by putting other elements into a structure from the Materials Project or the Crystallography Open Database and relaxing it with the learned potential PET-OMat"}, "values": {"has_imaginary_modes": false, "highest_frequency_cm-1": 618, "optical_frequencies_at_gamma_cm-1": [64, 64, 80, 80, 98, 98, 111, 152, 160, 214, 214, 215, 215, 242, 268, 347, 347, 348, 348, 550, 618], "frequencies_at_zone_boundary_cm-1": {"A": [39, 39, 39, 39, 67, 67, 92, 92, 92, 92, 182, 182, 215, 215, 215, 215, 265, 265, 348, 348, 348, 348, 618, 618], "M": [70, 75, 80, 83, 114, 116, 117, 128, 156, 162, 204, 209, 219, 229, 234, 235, 290, 296, 341, 342, 402, 412, 532, 533], "L": [77, 77, 77, 77, 116, 116, 122, 122, 159, 159, 204, 204, 226, 226, 235, 235, 293, 293, 341, 341, 407, 407, 533, 533]}, "dispersion_cm-1": {"(ζ, 0, 0)": {"ζ = 0": [0, 0, 0, 64, 64, 80, 80, 98, 98, 111, 152, 160, 214, 215, 215, 242, 265, 268, 347, 348, 348, 426, 550, 618], "ζ = 1/8*": [33, 35, 63, 67, 72, 86, 86, 101, 109, 124, 148, 159, 218, 219, 237, 239, 253, 272, 346, 348, 369, 426, 547, 598], "ζ = 1/4": [57, 66, 67, 74, 97, 100, 108, 111, 128, 150, 166, 168, 225, 226, 231, 233, 273, 284, 344, 345, 390, 425, 541, 563], "ζ = 3/8*": [64, 70, 79, 84, 109, 110, 114, 125, 145, 163, 194, 196, 223, 226, 232, 232, 287, 293, 341, 344, 398, 418, 534, 541], "ζ = 1/2": [70, 75, 80, 83, 114, 116, 117, 128, 156, 162, 204, 209, 219, 229, 234, 235, 290, 296, 341, 342, 402, 412, 532, 533]}, "(ζ, ζ, 0)": {"ζ = 0": [0, 0, 0, 64, 64, 80, 80, 98, 98, 111, 152, 160, 214, 215, 215, 242, 265, 268, 347, 348, 348, 426, 550, 618], "ζ = 1/6*": [59, 73, 77, 86, 97, 107, 118, 119, 129, 152, 170, 174, 225, 228, 236, 238, 275, 283, 346, 347, 392, 420, 538, 554], "ζ = 1/4": [62, 84, 98, 99, 106, 121, 135, 141, 150, 161, 193, 196, 216, 219, 256, 257, 282, 286, 351, 351, 397, 407, 531, 534], "ζ = 1/3*": [74, 74, 102, 102, 108, 128, 145, 145, 168, 168, 196, 200, 212, 212, 273, 273, 277, 278, 355, 355, 397, 397, 528, 529], "ζ = 1/2": [70, 75, 80, 83, 114, 116, 117, 128, 156, 162, 204, 209, 219, 229, 234, 235, 290, 296, 341, 342, 402, 412, 532, 533]}, "(0, 0, ζ)": {"ζ = 0": [0, 0, 0, 64, 64, 80, 80, 98, 98, 111, 152, 200, 214, 214, 215, 215, 261, 268, 347, 347, 348, 348, 617, 618], "ζ = 1/8*": [10, 10, 17, 61, 61, 82, 82, 98, 98, 106, 156, 199, 214, 214, 215, 215, 261, 268, 347, 347, 348, 348, 617, 618], "ζ = 1/4*": [20, 20, 34, 55, 55, 85, 85, 96, 97, 97, 164, 195, 214, 214, 215, 215, 262, 267, 347, 347, 348, 348, 617, 618], "ζ = 3/8*": [30, 30, 48, 48, 51, 82, 89, 89, 95, 95, 173, 190, 215, 215, 215, 215, 264, 266, 347, 347, 348, 348, 617, 618], "ζ = 1/2": [39, 39, 39, 39, 67, 67, 92, 92, 92, 92, 182, 182, 215, 215, 215, 215, 265, 265, 348, 348, 348, 348, 618, 618]}}, "density_of_states": {"bin_width_cm-1": 40, "percent_of_modes": [1, 11, 18, 12, 7, 15, 6, 6, 8, 3, 5, 0, 0, 7, 1, 0]}, "mean_frequency_cm-1": 229, "mean_frequency_by_element_cm-1": {"Sr": 136, "Zn": 152, "O": 396, "S": 230}, "debye_temperature_of_the_mean_frequency_K": 438, "widest_gap_cm-1": 102, "branch_groups": [{"branches": 18, "range_cm-1": [0, 296], "kinetic_energy_percent": {"S": 33, "Zn": 32, "Sr": 32}}, {"branches": 4, "range_cm-1": [341, 426], "kinetic_energy_percent": {"O": 89}}, {"branches": 2, "range_cm-1": [528, 618], "kinetic_energy_percent": {"O": 87, "Zn": 11}}], "zero_point_energy_meV_per_atom": 42.5, "vibrational_free_energy_meV_per_atom": {"50 K": 42, "100 K": 39, "200 K": 23, "298 K": -2, "600 K": -121, "1000 K": -336}, "vibrational_entropy_J_per_K_mol_atoms": {"50 K": 2.9, "100 K": 9.3, "200 K": 20.6, "298 K": 29.0, "600 K": 45.2, "1000 K": 57.7}, "isochoric_heat_capacity_J_per_K_mol_atoms": {"50 K": 5.9, "100 K": 12.8, "200 K": 19.5, "298 K": 22.0, "600 K": 24.1, "1000 K": 24.6}, "isochoric_specific_heat_at_298_K_J_per_g_K": 0.438, "mean_on_site_force_constant_N_per_m": {"Sr": 125, "Zn": 126, "O": 163, "S": 107}, "rms_displacement_along_one_axis_at_298_K_Å": {"Sr": 0.097, "Zn": 0.103, "O": 0.097, "S": 0.092}, "rms_displacement_along_one_axis_at_0_K_Å": {"Sr": 0.043, "Zn": 0.047, "O": 0.058, "S": 0.052}, "rms_displacement_by_axis_at_298_K_Å": {"Sr": {"c": 0.115, "perpendicular to c": 0.086}, "Zn": {"c": 0.091, "perpendicular to c": 0.109}, "O": {"c": 0.092, "perpendicular to c": 0.099}, "S": {"c": 0.101, "perpendicular to c": 0.087}}}, "ground_state": {"method": "r²SCAN", "program": "dft", "energy_above_hull_meV_per_atom": 0, "magnetic_order": "none"}, "notes_on_the_results": {"notes": ["The optical frequencies at Γ are without the shift of the longitudinal modes, which takes none above the highest.", "The zone's boundary is listed only where a wave doubles the cell. The softest mode there has 44% of its kinetic energy on Sr, 34% on Zn and 14% on S, and moves the atoms mostly perpendicular to c."]}, "run_times": {"this_property": ["r²SCAN single point, 9 runs (8 atoms, 192 k-points): 9 to 25 s each on 4 vCPUs, summing to 3.2 min.", "r²SCAN single point, 48 runs: from 10 s (16 atoms, 96 k-points) to 35 s (32 atoms, 48 k-points) on 16 vCPUs (AMD EPYC), summing to 17 min.", "r²SCAN DFPT permittivity and Born charges with their ground state (8 atoms, 72 k-points, further k-points of its own for the field's response): 35 s on 4 vCPUs (AMD EPYC).", "phonopy, phonon spectrum and thermal properties from given force constants (8 atoms): 2 s on 4 vCPUs (AMD EPYC).", "phonopy, phonon density of states from given force constants (8 atoms): 2 s on 4 vCPUs (AMD EPYC).", "phonopy, phonon dispersion from given force constants (8 atoms): 2 s on 4 vCPUs (AMD EPYC).", "Together these used 4.8 vCPU-hours."]}}